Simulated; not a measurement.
{"formula": "Sn4Se3S2", "space_group": "C2/m", "property": "surface energy and work function", "of": {"face": "(2 0 -1)", "terminations": ["S, with Sn at 0.39 Å beneath it as cut", "Sn, with Se at 0.73 Å beneath it as cut"]}, "method": {"name": "r²SCAN+rVV10 on a slab", "program": "dft", "known_error": "In our r²SCAN tests, work functions were 0.2 eV too low on average and up to 0.7 (37 faces of 16 crystals), and five elements' mean surface energies within 21% of measurement; compounds' are untested."}, "notes": ["The surface stress is rough: in our test on one face of a metal, it went from 0.8 to 1.9 N/m with the mesh and the thickness.", "The cut breaks 11.2 Sn–Se (2.95 to 2.99 Å) and 2.8 Sn–S (2.77 Å) bonds per nm², for the two new faces together.", "The slab's two sides differ, so its energy and stress are their means, and any pair of numbers is in the order of the terminations.", "The slab is bare and stoichiometric. A learned potential (PET-OMat) chose its cut and starting positions, from which r²SCAN+rVV10 relaxed it, with its middle held. A reconstruction may have been missed, and no other thickness was tried.", "The values leave out spin–orbit coupling."], "caution": "Some of these results are doubtful; see the notes after them.", "values": {"mean_surface_energy_J_per_m2": 0.27, "work_function_eV": [4.94, 4.43], "mean_tensile_surface_stress_averaged_over_directions_N_per_m": 0.5, "outer_atoms_move_out_from_slab_middle_A": [{"S": -0.2}, {"Sn": 0.11}]}, "structure": {"cell": {"a": 13.532, "b": 4.088, "c": 10.129, "beta": 121.91}, "sites": [["Sn", "4i", 0.2089, 0, 0.3165], ["Sn", "4i", 0.4007, 0, 0.1071], ["Se", "2a", 0, 0, 0], ["Se", "4i", 0.19, 0, 0.795], ["S", "4i", 0.3863, 0, 0.6133]], "relaxed_in": "r²SCAN+rVV10", "starting_structure": "a calculated one from the Alexandria database", "slab": {"atoms": 18, "thickness_A": 13.4, "surface_cell": {"a": 4.09, "b": 8.95, "gamma": 76.8}}}, "ground_state": {"method": "r²SCAN+rVV10", "program": "dft", "energy_above_hull_meV_per_atom": 73, "magnetic_order": "none"}, "notes_on_the_results": {"notes": ["The atoms of so soft a crystal can stay where the learned potential left them, with forces under the limit, so the outer atoms' moves are unsure.", "Another cut of this face gives 0.3 J/m², as the mean of its two sides.", "Another cut of this face gives 0.29 J/m²."]}, "run_times": {"this_property": ["The learned potential PET-OMat, first guess at the structure, which DFT may not use (9 atoms): 8 s on 4 vCPUs (AMD EPYC).", "The learned potential PET-OMat, screening and relaxations of candidate slabs, 4 runs (at most 112 atoms): from 36 s (1 face) to 8.6 min (18 faces) on 16 vCPUs, summing to 12 min.", "r²SCAN+rVV10 relaxation in a fixed cell, 5 runs (cell with vacuum): from 38 s (18 atoms, 45 k-points, 6 steps) to 2.3 min (36 atoms, 20 k-points, 17 steps) on 16 vCPUs, summing to 8.4 min.", "r²SCAN+rVV10 single point, 9 runs: from 31 s (9 atoms, 980 k-points) to 4.3 min (18 atoms, 560 k-points) on 16 vCPUs, summing to 11 min.", "r²SCAN+rVV10 single point with band energies (36 atoms, 42 k-points, bands at 17 k-points, cell with vacuum): 91 s on 16 vCPUs (AMD EPYC).", "Together these used 8.8 vCPU-hours.", "These runs were for 5 cuts of its faces together."]}}